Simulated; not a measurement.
{"film": "amorphous In–Ga oxide (In:Ga = 2:1)", "defect": "two added H, from a split H₂", "method": "Plane-wave PAW DFT in VASP 6.6.1, with the potentials In_d, Ga_d_GW, Zn, O and H, at 450 eV, in a periodic amorphous cell of about 72 metal atoms, made self-consistent at the one k-point (¼, ¼, ¼). Each run begins with a rough one in PBEsol, which in a charged cell gives a BRMIX warning, as it starts from neutral atoms. Every run is a single point at a structure that r²SCAN relaxed in our DFT code, in a cell that a learned potential had quenched. A defect's structure is a minimum from a search about one site. It needn't be the lowest there, nor its charge the stable one. The cell has one defect for about 100 O, and a uniform background cancels any charge. Its O are matched to the perfect film's by the least movement, which also names any vacant site, and a distance from the defect is from the nearest of that site and its H. r²SCAN and LAK are meta-GGAs, and HSE06 is a screened hybrid. A shift is a core electron's binding energy, as XPS sees it, less its element's mean in the perfect cell. An initial-state shift has no hole, and is that of the depth of r²SCAN's 1s level, for the metals too. A shift with the hole comes from the cost in total energy of taking an electron from one atom's O 1s, In 3d, Ga 2p or Zn 2p shell and out of the cell, while the valence electrons relax, without spin, and the atoms and the other core electrons are held. That cost less the 1s level's depth is set against its mean over eight O, or two atoms of that metal, drawn at random from the perfect cell, and the difference is added to the initial-state shift. A defect's cell is aligned with the perfect one on the levels of the half of the atoms that lie furthest from the defect. The atoms described are any hydroxyl's O, the nearest metal to any H on metal and, where electrons are trapped, the nearby metal or pair of metals whose spheres gain most s electrons in r²SCAN. Beside an H, those must also match the metals that hold the electrons in our DFT code. If that leaves no O or no metal, the most changed one is added, which is that within 4 Å whose 1s level the defect moves most, up or down. In, Ga and Zn count as bonded to O within 2.65, 2.35 and 2.5 Å, and to H within 2.45, 2.2 and 2.25, and H to O within 1.3.", "film's_making": "The film is modelled by 8 cubic, periodic and stoichiometric cells of 180 atoms, with no surface and no hydrogen of their own. A learned potential cooled each from a melt, at 10 K/ps from 1,900 to 700 K, at no pressure. r²SCAN relaxed the cells to zero pressure, though a cube keeps a shear stress of about 1 GPa, and aged them: it put a vacancy (neutral, and +2) or a proton at each O, or a hydride beside each metal atom, relaxed, undid that and relaxed again, and kept any form that was over 0.04 eV lower with no O–O or metal–metal bond. A wider search can still find lower ones. A sputtered or ALD film isn't made so, and its structure may differ.", "known_errors": "An initial-state shift can have the wrong sign beside a defect: in our first 450 or so defects, r²SCAN's hole added 0.4 to 1.0 eV at a hydroxyl, and took 0.3 to 1.0 eV from a metal with trapped electrons, 0.2 ± 0.1 from a hydride's metal and 0.1 ± 0.2 from an O beside a vacancy. Beside a charged defect that was alone, with no free carriers, the shifts would be roughly 0.2 eV higher for each positive charge and lower for each negative one, which can be 100% of them, and that isn't added. The few drawn atoms leave the zero of the shifts with a hole unsure by about 0.04 eV, or 8% of a shift of 0.5 eV. In five defects' cells, a cutoff of 600 eV or four k-points moved r²SCAN's shifts by at most 0.01 eV, or 2% of their mean size. Between gases, such shifts were within about 5% of those of PySCF with all electrons, though each metal had only two or three gases. No larger cell was tried, and no second code has repeated a film.", "lab_check": "Against hydroxyls' measured O 1s shifts in eight crystalline hydroxides and oxyhydroxides, r²SCAN's were 14% (0.16 eV) off on average, mostly too small, which passes our bar of 25%. LAK's and HSE06's were 12% off. In amorphous InGaZnO₄, ZnGa₂O₄ and ZnAl₂O₄, seven separations of O 1s from a metal's line, less the same in that metal's own oxide, were 92% (0.23 eV) off in r²SCAN, which misses that bar, though the sources themselves scatter by 0.1 to 0.3 eV. The shifts of metal–metal bonds in GaSe and InSe had the right sign and were 33% too small, but are too few for a test. No shift at a vacancy or a hydride was checked.", "series": "XPS shifts: split H₂ molecules in amorphous In–Ga oxide (In:Ga = 2:1)", "cell": {"name": "cell 4, site 137", "atoms_with_no_defect": "In48 Ga24 O108", "side_Å": 13.19, "film's_density_g/cm³": 6.44}, "charge": "0", "hydrogen_is": "one H on metal and a hydroxyl", "atoms_within_4_Å_of_the_defect_or_described_below,_by_their_numbers_in_this_cell,_xyz_in_Å": "H 180: 0.00 0.00 0.00; H 181: -1.28 -0.03 -0.14; O 172: 0.96 0.29 -0.09; In 18: -2.34 -1.33 0.28; Ga 54: 1.13 1.55 -1.59; O 176: -0.62 2.12 -1.56; In 19: 2.38 -1.25 0.21; O 161: -1.94 -1.11 -2.52; In 31: 1.56 1.62 1.59; O 99: 0.92 -2.24 1.34; O 100: -4.10 -0.03 0.13; O 83: 0.56 0.04 -2.81; O 137: -2.31 -0.98 2.41; O 108: -1.04 -3.00 -0.59; In 7: 0.02 -1.95 -2.31; In 45: -1.51 0.87 -3.12; O 139: -2.65 2.81 0.03; O 123: 0.49 0.78 3.09; Ga 58: -0.83 3.18 -0.04; O 141: 1.77 2.73 -0.23; Ga 63: -3.94 1.75 0.76; O 90: 1.84 -2.55 -1.44; O 74: -0.18 3.12 1.73; O 88: 3.32 0.25 1.55; O 81: -3.55 1.32 -2.80; O 122: -3.89 -2.69 0.59; Ga 53: -0.01 -3.79 0.76", "atoms": [{"line": "O 1s of atom 172", "is": "a hydroxyl's O", "neighbours_(and_how_many_O_each_metal_has)": "Ga at 1.98 Å (5 O), In at 2.11 Å (6 O), In at 2.22 Å (6 O); H at 1.004 and 2.26 Å", "from_the_defect_Å": 1.0, "in_the_perfect_film": "Ga at 1.87 Å (5 O), In at 2.06 Å (6 O), In at 2.16 Å (6 O)", "moved_from_there_Å": 0.07, "initial-state_shift_in_r²SCAN_eV": 1.28, "of_which_the_change_from_the_perfect_film_eV": 1.41, "shift_with_the_hole_eV": {"r²SCAN": 1.83, "LAK": 1.92, "HSE06": 1.86}}, {"line": "In 3d of atom 18", "is": "the nearest metal to an H on metal", "neighbours": "O at 2.08, 2.16, 2.20 and 2.29 Å; H at 1.73 Å; nearest metal In at 3.26 Å", "from_the_defect_Å": 1.73, "in_the_perfect_film": "O at 2.08, 2.11, 2.12, 2.15 and 2.46 Å; nearest metal In at 3.30 Å", "moved_from_there_Å": 0.12, "initial-state_shift_in_r²SCAN_eV": 0.1, "of_which_the_change_from_the_perfect_film_eV": -0.47, "shift_with_the_hole_eV": {"r²SCAN": -0.1, "LAK": -0.09, "HSE06": -0.1}}], "other_atoms_within_4_Å": {"columns": "the atom (and its neighbours), its distance from the defect in Å, its initial-state shift in r²SCAN, and the change in that from the perfect film, in eV", "rows": ["Ga 54 (5 O) 2.50 -0.15 0.27", "O 176 (InGa2) 2.67 -0.15 0.20", "In 19 (6 O) 2.69 -0.10 0.34", "O 161 (In2Ga, was In3Ga) 2.70 0.02 -0.48", "In 31 (6 O) 2.76 0.00 0.07", "O 99 (In2Ga) 2.77 -0.48 0.18", "O 100 (In3Ga) 2.83 0.27 -0.22", "O 83 (In3Ga) 2.87 0.30 -0.02", "O 137 (In3) 2.91 -0.62 -0.31", "O 108 (In3Ga) 3.01 0.36 -0.21", "In 7 (5 O) 3.02 0.20 0.12", "In 45 (5 O, was 6 O) 3.12 0.43 -0.02", "O 139 (InGa2, was In2Ga2) 3.16 0.03 -0.33", "O 123 (In3) 3.23 -0.32 0.14", "Ga 58 (4 O, was 5 O) 3.24 0.03 0.04", "O 141 (In2Ga, was In2Ga2) 3.26 -0.30 -0.15", "Ga 63 (4 O) 3.32 -0.01 -0.22", "O 90 (In2Ga) 3.45 -0.39 0.09", "O 74 (In3Ga) 3.57 0.42 0.20", "O 88 (In3Ga) 3.67 0.65 0.14", "O 81 (In4) 3.75 0.29 -0.07", "O 122 (In3) 3.80 -0.33 0.07", "Ga 53 (5 O) 3.87 -0.04 0.08"]}, "initial-state_shifts_in_r²SCAN_of_the_cell's_107_O_other_than_a_hydroxyl's": {"mean_change_from_the_perfect_film_of_the_15_within_4_Å_eV": -0.05, "greatest_eV": {"here": 0.65, "at_the_same_sites_in_the_perfect_film": 0.6}, "number_over_+0.8_eV": {"here": 0, "at_the_same_sites_in_the_perfect_film": 0}}, "mean_seconds_for_one_hole_on_16_vCPUs,_with_the_last_two_starting_from_r²SCAN's_orbitals": {"the start in PBEsol": 374, "r²SCAN": 548, "LAK": 832, "HSE06": 3143}, "run_times": ["r²SCAN ground state, with core levels and field gradients, in VASP, 2 runs (180 to 182 atoms): 835 to 1,107 s each on 16 vCPUs (AMD EPYC).", "single points with a core hole in r²SCAN, then LAK, then HSE06, in VASP, 2 runs (182 atoms): 4,425 to 5,371 s each on 16 vCPUs (AMD EPYC, Intel Xeon).", "LAK ground state, with core levels and field gradients, in VASP (182 atoms): 952 s on 16 vCPUs (AMD EPYC).", "HSE06 ground state, with core levels and field gradients, in VASP (182 atoms): 4,394 s on 16 vCPUs (AMD EPYC)."]}